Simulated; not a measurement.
{"formula": "NdTaO4", "space_group": "P2_1/c", "property": "band gap under pressure", "method": {"name": "r²SCAN, from cells of slightly less and more volume with the shape and atoms relaxed, at 0 K", "program": "our DFT code", "known_error": "In our tests of r²SCAN on nine mostly stiff crystals without moments, the gap's dE/d ln V was on average 1.0 eV from the measured one and its dE/dP 7 meV per GPa, though a soft crystal's error per GPa can be many times that; none of those tests used our PAW files with 4f in the core."}, "notes": ["The slopes leave out spin–orbit coupling, which can change them.", "The remaining notes are on the crystal's structure and ground state.", "A real form can lie above another if it is made at high pressure or temperature. DFT can also misrank two forms, as r²SCAN puts rutile above anatase, and hcp Co above bcc.", "Nd is calculated as trivalent, with its 4f electrons held in the core, so their moment and levels are left out. Its PAW file is pslibrary's, regenerated with an added f projector that was set by agreement with VASP.", "The gap in r²SCAN is usually too narrow, but the 4f levels that are left out, above all Pr's and Tb's, can really lie inside a wide gap, and make the real one narrower still.", "The ground state's values with spin–orbit coupling are our DFT code's without it, plus the changes that VASP finds in r²SCAN, since our DFT code can't add it with our PAW files that hold 4f electrons in the core."], "caution": "Some of these results are doubtful; see the notes after them.", "structure": {"cell": {"a": 7.615, "b": 5.489, "c": 7.721, "beta": 99.99}, "sites": [["Nd", "4e", 0.152, 0.223, 0.3987], ["Ta", "4e", 0.3346, 0.7316, 0.1932], ["O", "4e", 0.1166, 0.5145, 0.1698], ["O", "4e", 0.1691, 0.5092, 0.6298], ["O", "4e", 0.3333, 0.6502, 0.9438], ["O", "4e", 0.4412, 0.0914, 0.7984]], "relaxed_in": "r²SCAN", "starting_structure": "a calculated one from the Materials Project"}, "values": {"gap_slope_with_pressure_meV_per_GPa": null, "gap_slope_with_log_volume_eV": null, "least_direct_gap_slope_with_log_volume_eV": null, "hydrostatic_bulk_modulus_GPa": 150}, "ground_state": {"method": "r²SCAN", "program": "our DFT code", "energy_above_hull_meV_per_atom": 17, "band_gap_eV": 4.14, "band_gap_with_spin_orbit_eV": 4.08, "magnetic_order_without_4f_moments": "none"}, "notes_on_the_results": {"notes": ["With 2% less and more volume (steps of 0.02 in ln V), and the shape and atoms relaxed, the pressure changes by +3.19 and −2.79 GPa, which is a bulk modulus of 150 GPa. Each 1% of volume changes a by 0.53%, b by 0.24% and c by 0.25%, and the angles too.", "The r²SCAN gap changes by +9 meV when squeezed and by +13 meV when stretched. Those make no single slope. The squeezed side alone gives a dE/d ln V of −0.47 eV and the stretched side 0.63, and neither counts as a result.", "The least direct gap changes by +15 meV when squeezed and by +3 meV when stretched. Those make no single slope. The squeezed side alone gives a dE/d ln V of −0.75 eV and the stretched side 0.13, and neither counts as a result.", "The remaining notes are on the crystal's structure and ground state.", "The crystal lies 17 meV per atom above another structure of this formula, one from the Materials Project in space group P2/c."]}, "run_times": {"this_property": ["Our DFT code, r²SCAN relaxation in a fixed cell, 9 runs (24 atoms, 120 k-points): from 25 s (4 steps) to 62 s (7 steps) on 16 vCPUs (Intel Xeon), summing to 6.8 min.", "Our DFT code, r²SCAN single point with band energies, 3 runs (24 atoms, 32 k-points): from 6 s (bands at 53 k-points) to 8 s (bands at 60 k-points) on 16 vCPUs (AMD EPYC), summing to 21 s.", "Together these used 1.9 vCPU-hours."]}}